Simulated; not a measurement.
{"formula": "MgZnS2", "space_group": "P-4m2", "property": "self-trapping of a carrier as a small polaron", "of": {"carrier": "hole"}, "method": {"name": "r²SCAN supercell at one k-point, searched from several distortions in PBEsol, with the carrier's self-interaction avoided by taking its energy from an orbital of the distorted, neutral cell and its forces from a run with a twentieth of it, and corrected for the cell's size", "program": "VASP 6.6.1, with our DFT code for the permittivities, and pydefect 0.10.1 for the correction", "known_error": "In 34 cases in oxides and halides, of which only three were free holes, it agreed with measurement on whether a carrier traps itself."}, "notes": ["The remaining notes are on the crystal's structure and ground state.", "The gap in r²SCAN is typically 20 to 30% too narrow, by our tests."], "caution": "Some of these results are doubtful; see the notes after them.", "structure": {"cell": {"a": 3.901, "c": 5.545}, "sites": [["Mg", "1a", 0, 0, 0], ["Zn", "1c", 0.5, 0.5, 0.5], ["S", "2g", 0, 0.5, 0.2626]], "relaxed_in": "r²SCAN", "starting_structure": "a calculated one from the Materials Project"}, "values": {"trapping_energy_eV": 0.0}, "ground_state": {"method": "r²SCAN", "program": "our DFT code", "energy_above_hull_meV_per_atom": 31, "magnetic_order": "none"}, "notes_on_the_results": {"notes": ["The supercell has 48 atoms, and its images lie 10.3 Å apart. In that cell, at one mean-value k-point, away from Γ, VASP relaxed three starting distortions with PBEsol, and then with r²SCAN the three lowest that stayed localised. In r²SCAN, at that k-point, the undistorted cell's highest filled orbital is 80% on S and 18% on Zn, counting only what lies within spheres about the atoms.", "No self-trapped hole was found. Held on a single S (one with 2 Mg and 2 Zn neighbours), it costs 0.13 eV more than a free hole at the valence-band top, and is on the verge of spreading out. So the trapping energy is given as 0. A large polaron, wider than the cell, isn't ruled out.", "A starting distortion around a single atom was calculated for S, and for no other element. The valence-band top is mixed with Zn's 3d levels, which r²SCAN puts too high. That favours a free hole, so a hole that would trap itself may have been missed."]}, "run_times": {"this_property": ["Our DFT code, r²SCAN single point (4 atoms, 96 k-points): 4 s on 4 vCPUs (AMD EPYC).", "Our DFT code, r²SCAN DFPT Γ-point phonons, permittivity and Born charges with their ground state (4 atoms, 96 k-points, further k-points of its own for the field's response): 24 s on 4 vCPUs (Intel Xeon 6975P-C).", "pydefect, finite-size charge corrections, 6 runs: 2 to 3 s each on 4 vCPUs (AMD EPYC), summing to 17 s."]}}